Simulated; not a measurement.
{"formula": "AgMgNiF6", "space_group": "C2/c", "property": "band gap", "method": {"name": "HSE06, without phonons or spin–orbit coupling", "program": "dft", "known_error": "In our tests on 44 magnetic insulators of 3d metals, HSE06 missed the measured gap, mostly an edge of absorption, by 0.7 eV on average, and was usually too wide."}, "notes": ["The least direct gap is taken within one spin.", "HSE06's band edges were sought on its k-mesh, at points where the ground state's bands lie at or near their edges, and where its own levels pointed to a narrower gap. So a place that symmetry doesn't fix is usually taken from those bands, and is only rough.", "HSE06 can hold up moments and open a false gap in a compound that is really a metal, as many with one d electron or a mixed valence are.", "Coordinates of k are in the reciprocal axes of the conventional cell.", "The remaining notes are on the crystal's structure and ground state.", "r²SCAN+U can choose the wrong magnetic order, or give one to a crystal that really has none."], "caution": "The crystal's structure or ground state is in some doubt; see the notes after the results.", "values": {"band_gap_eV": 2.04, "gap_type": "indirect", "valence_top_at": "near k = (0.35, 0, −0.4)", "conduction_bottom_at": "near k = (0.36, 0, 0.28)", "least_direct_gap_eV": 2.09, "least_direct_gap_at": "near k = (0.35, 0, 0.43)", "sizes_of_the_largest_moments_within_atomic_spheres_μB": {"Ni": 1.72, "Ag": 0.65}}, "structure": {"cell": {"a": 5.15, "b": 9.064, "c": 9.491, "beta": 92.06}, "sites": [["Ag", "4a", 0, 0, 0], ["Mg", "4e", 0, 0.3154, 0.25], ["Ni", "4e", 0, 0.6491, 0.25], ["F", "8f", 0.1566, 0.4826, 0.3625], ["F", "8f", 0.1797, 0.1557, 0.366], ["F", "8f", 0.1903, 0.1999, 0.8585]], "relaxed_in": "r²SCAN+U (U = 2.4 eV on Ni)", "starting_structure": "a calculated one from the Alexandria database"}, "ground_state": {"method": "r²SCAN+U", "program": "dft", "energy_above_hull_meV_per_atom": 45, "band_gap_eV": 0.52, "magnetic_order": "ferrimagnetic", "kind_of_order_is_decided_in_this_method": false}, "notes_on_the_results": {"notes": ["At their nearest, the two edges' k-points lie 0.22 Å⁻¹ apart.", "Both edges belong to the majority spin.", "The remaining notes are on the crystal's structure and ground state.", "The crystal's relaxation began in space group P-31c with 18 atoms in the primitive cell, and didn't keep that symmetry.", "The magnetic order is undecided, since the lowest states are too close to rank with confidence.", "The gap depends on the order: in r²SCAN+U and on the same k-points, another state, with opposed spins and no net moment, has a gap that is 0.16 eV wider."]}, "run_times": {"this_property": ["HSE06 single point with band energies (18 atoms, 32 k-points, bands at 3 k-points, spin-polarised): 63 s on 16 vCPUs (AMD EPYC)."]}}